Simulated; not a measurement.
{"formula": "BaWO4", "space_group": "I4_1/a", "property": "relaxed structure and ground state", "method": {"name": "r²SCANh", "program": "dft", "in_general": "The crystal is relaxed with density functional theory in a plane-wave PAW code, using r²SCANh, a hybrid of r²SCAN with a tenth of exact exchange, with spin. DFT starts from a learned potential's guess (PET-MAD or PET-OMat) where that lies near the starting structure, and from the starting structure too where the guess goes far. A few collinear magnetic orders are tried wherever a moment survives, and the relaxation keeps the starting symmetry unless such an order lowers it. All this is at 0 K, for perfectly ordered crystals, without zero-point energy, spin–orbit coupling, a Hubbard U or long-range dispersion forces. Here r²SCAN relaxes each crystal first and searches its magnetic orders. r²SCANh then relaxes it again on a coarser k-mesh, and its energy is corrected to the usual mesh by the change that r²SCAN shows between the two. That leaves an error of about 2 meV per atom in an insulator, and up to 20 in a metal. Where both functionals give a crystal no moments and a gap of over 0.15 eV, and r²SCAN shows that the coarser mesh displaces its structure, that is corrected in the same way."}, "values": {"volume_Å3_per_atom": 16.78, "density_g_per_cm3": 6.35, "formation_energy_eV_per_atom": -2.856, "band_gap_eV": 6.17, "least_direct_gap_eV": 6.22, "magnetic_order": "none"}, "structure": {"origin_choice": 2, "cell": {"a": 5.642, "c": 12.654}, "sites": [["Ba", "4a", 0, 0.25, 0.125], ["W", "4b", 0, 0.25, 0.625], ["O", "16f", 0.1245, 0.0202, 0.7034]], "relaxed_in": "r²SCANh", "starting_structure": "a calculated one from the Materials Project", "before_relaxation": {"space_group": "I4_1/a", "origin_choice": 2, "cell": {"a": 5.667, "c": 12.739}, "sites": [["Ba", "4a", 0, 0.25, 0.125], ["W", "4b", 0, 0.25, 0.625], ["O", "16f", 0.1255, 0.0193, 0.7036]]}}, "notes_on_the_results": {"notes": ["Relaxed BaWO₄: space group I4_1/a, 12 atoms in the primitive cell, 16.78 Å³ per atom, 6.35 g/cm³", "Neighbours: Ba has 8 O (4 at 2.74 and 4 at 2.79 Å) [BaO₈ triangular dodecahedron]. W has 4 O at 1.78 Å [WO₄ tetrahedron]. O has 1 W at 1.78 Å and 2 Ba at 2.74 and 2.79 Å. The shortest Ba–W distance is 3.99 Å.", "Formation energy: −2.856 eV per atom, from bcc Ba (space group Im-3m), bcc W (space group Im-3m) and O₂ molecules.", "Magnetism: no moments.", "r²SCAN had relaxed the crystal to 16.84 Å³ per atom.", "Band gap (r²SCANh): 6.17 eV, indirect, from Γ to the zone-boundary point k = (0, 0, 1). The least direct gap is 6.22 eV, at Γ. On this structure r²SCAN's gap is 5.31 eV, and its least direct gap is 5.35 eV. Here k is in the reciprocal axes of the conventional cell."]}, "run_times": {"this_calculation": ["r²SCAN single point, 2 runs (12 atoms): 15 s (4×4×4 k-mesh, spin-polarised) and 16 s (200 k-points) on 16 vCPUs (Intel Xeon).", "r²SCAN single point, 2 runs (12 atoms): 3 s (16 k-points) and 7 s (200 k-points) on 4 vCPUs (AMD EPYC).", "r²SCAN relaxation (12 atoms, 4×4×4 k-mesh, 4 steps): 15 s on 4 vCPUs (Intel Xeon 6975P-C).", "r²SCANh relaxation (12 atoms, 16 k-points, 4 steps): 90 s on 16 vCPUs (Intel Xeon).", "r²SCAN single point with band energies, 2 runs (12 atoms, 4×4×4 k-mesh): 3 s (bands at 6 k-points) and 6 s (bands at 44 k-points) on 4 vCPUs (AMD EPYC).", "r²SCANh single point with band energies (12 atoms, 32 k-points, bands at 3 k-points): 75 s on 16 vCPUs (Intel Xeon).", "Together these used 55 vCPU-minutes."]}}